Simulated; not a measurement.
{"formula": "LaAu4Ga2Al", "space_group": "R-3m", "property": "optical response and colour of a metal", "method": {"name": "r²SCAN", "program": "dft", "known_error": "In our tests on 21 metals, its reflectance near 633 nm missed the measured one by 4 percentage points in the median, but by 19 to 28 in copper, TiN and AuAl₂, and in an earlier test by 38 in VN."}, "notes": ["The spectrum is that of independent particles, without local fields or spin–orbit coupling. The free electrons' damping isn't calculated, but taken as 0.1 eV. The transitions between bands are smeared by 0.1 eV, and their lifetimes, which would smooth peaks and dips, are left out.", "A reflectance is a flat surface's at normal incidence, and the colour is that of its mirror reflection in daylight. They and ε are means over polarisations. The film is free-standing and has that mean ε, and the sunlight is AM1.5G. The sphere is far smaller than the wavelength, and a value for a range is a mean over photon energy. The dip is the lowest clear local minimum from 390 to 750 nm, and its place is only rough.", "r²SCAN puts the filled d bands of Au too high, so any transitions from them begin too low, in a true metal by some tenths of an eV. r²SCAN misplaces the f levels of La, so the transitions from or to them are unreliable.", "The lowest plasmon is taken as the first energy at which ε₁ rises through zero with an ε₂ under 2, or under 5 if that zero is sharp. The strongest peak of energy loss can lie far higher. Over 8 eV ε₁ often grazes zero, so the plasmon can be many eV wide, and another zero could have counted. Its energy hasn't been tested against measurement."], "structure": {"cell": {"a": 4.473, "c": 27.15}, "sites": [["La", "3a", 0, 0, 0], ["Au", "6c", 0, 0, 0.1401], ["Au", "6c", 0, 0, 0.4034], ["Ga", "6c", 0, 0, 0.2516], ["Al", "3b", 0, 0, 0.5]], "relaxed_in": "r²SCAN", "starting_structure": "a calculated one from the Alexandria database"}, "values": {"unscreened_plasma_energy_of_free_electrons_eV": 5.02, "least_unscreened_plasma_energy_over_polarisations_eV": 3.61, "polarisation_of_plasmon_and_onset": "across c", "lowest_plasmon_eV": 12.03, "interband_onset_eV": null, "reflectance_percent": {"450 nm": 59, "550 nm": 63, "633 nm": 64, "650 nm": 65}, "permittivity_at_633_nm": {"ε1": -9.1, "ε2": 20}, "dip_in_reflectance": {"wavelength_nm": 470, "reflectance_percent": 58}, "interband_ε2": {"0.5 eV": 82, "0.75 eV": 82, "1 eV": 52, "1.25 eV": 37, "1.5 eV": 25, "2 eV": 20, "3 eV": 14, "5 eV": 5.0}, "plasmonic_quality_−ε1/ε2_at_633_nm": 0.45, "colour_CIELAB": {"L*": 83, "a*": 0, "b*": 3, "C*": 3}, "sunlight_absorbed_by_an_opaque_piece_percent": 32, "daylight_through_a_10_nm_film_percent": 22, "width_of_hyperbolic_range_eV": 0.0, "absorption_of_a_small_sphere_in_water_um2_per_um3": {"400 to 700 nm": 15, "700 to 1350 nm": 3.8}, "mean_interband_ε2_from_800_to_2500_nm": 55}, "ground_state": {"method": "r²SCAN", "program": "dft", "energy_above_hull_meV_per_atom": 84, "magnetic_order": "none"}, "notes_on_the_results": {"notes": ["The free electrons' plasma energy is 5.02 eV (5.6 across c and 3.6 along c). The plasmon is given for light polarised across c, where the crystal conducts best. With the transitions between bands, the lowest plasmon lies at 12.03 eV, where that polarisation's ε₁ rises through zero and ε₂, with the free electrons' part, is 1.4.", "Up to 8 eV, the mean ε₂ of the transitions between bands has a local peak of 81 at 0.6 eV. For light polarised across c, the ε₂ of the transitions between bands is already over 1 at 0.3 eV, the lowest energy that is looked at, so no onset is given. A clear window, in which it stays under 1 just above the plasmon, is looked for only where the plasmon lies under 5 eV.", "At 633 nm, depending on the polarisation, it reflects 66% across c and 60% along c, a contrast of 6 points.", "The absorption of a small sphere of it in water has no strong, clear peak between 0.5 and 5 eV, but rises to 94 μm² per μm³ by 5 eV. The sphere's plasmon needs ε₁ near −3.5 and a small ε₂.", "From 6.61 eV to 7.17 eV, ε₁ is negative for one polarisation and positive for another, and that is the widest of several such stretches. But to count as hyperbolic it has to be larger in size than ε₂ in both, and no such range is 0.05 eV wide. Within that stretch it comes nearest at 7.00 eV, where ε is −0.73 + 4.5i across c and 0.58 + 4.1i along c."]}, "run_times": {"this_property": ["r²SCAN single point with independent-particle optics (8 atoms, 400 k-points, 117 bands, k·p interpolation between the k-points): 72 s on 4 vCPUs (AMD EPYC)."]}}